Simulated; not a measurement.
{"formula": "Ag2GeSeS2", "space_group": "Cmc2_1", "property": "large polarons", "method": {"name": "r²SCAN, by Fröhlich's model and Feynman's solution of it, from the band masses, the Born charges and the vibrations at Γ", "program": "dft", "known_error": "In our tests on six simple semiconductors and halides, the electrons' coupling lay within 20% of the value that follows from measurements in five (listed by Devreese, arXiv:cond-mat/0004497) and was half of it in CuCl (whose measured phonon we took from memory), and holes, edges of d or f bands and compounds of Pb, Bi or Po weren't tested."}, "notes": ["Spin–orbit coupling is left out. Where an edge is made of the levels of Se, other than s levels, it can change that carrier's mass severalfold, and the other values change with the mass.", "Masses are in electron masses, at the polar phonons' energy from each band edge, and α is the Fröhlich coupling. The model leaves out short-range forces, which can trap a carrier whatever its α.", "Here k is in the reciprocal vectors of the cell that is given.", "The remaining notes are on the crystal's structure and ground state.", "r²SCAN puts Cu's and Ag's filled d levels too high, so such a compound's gap is typically 0.6 to 1.1 eV too narrow, and can close."], "caution": "Some of these results are doubtful; see the notes after them.", "values": {"electron_frohlich_coupling": 0.345, "electron_polaron_binding_meV": 8.3, "electron_polaron_mass_m_e": 0.15, "hole_frohlich_coupling": null, "hole_polaron_binding_meV": null, "hole_polaron_mass_m_e": null, "mean_longitudinal_polar_phonon_meV": 24}, "structure": {"cell": {"a": 11.938, "b": 7.113, "c": 6.653}, "sites": [["Ag", "8b", 0.1678, 0.1428, 0], ["Ge", "4a", 0, 0.3344, 0.4588], ["Se", "4a", 0, 0.347, 0.8302], ["S", "8b", 0.1554, 0.1912, 0.3758]], "relaxed_in": "r²SCAN", "starting_structure": "a calculated one, made by putting other elements into a structure from the Materials Project or the Crystallography Open Database and relaxing it with the learned potential PET-OMat"}, "ground_state": {"method": "r²SCAN", "program": "dft", "energy_above_hull_meV_per_atom": 9, "magnetic_order": "none"}, "notes_on_the_results": {"notes": ["ε∞ is 7.89 and ε₀ is 11.0, and 1/ε∞ − 1/ε₀, as a mean over directions, is 0.0357. The longitudinal polar modes that screen most lie between 8 and 52 meV. One mean stands for them only roughly.", "Electrons, at Γ: the conductivity mass is 0.14, and α uses ⟨√m⟩² = 0.15. Summed over the polar modes, α is 0.35, and with a mean phonon of 24 meV the length √(ħ/2mω) is 33.1 Å. The polaron is bound by 8.3 meV, and its mass is 0.15.", "Holes, at a point near k = (1, 0.25, 0): the conductivity mass is 0.88, and α uses ⟨√m⟩² = 0.92. Summed over the polar modes, α is 0.86, and with a mean phonon of 24 meV the length √(ħ/2mω) is 13.1 Å. The polaron is bound by 20.8 meV, and its mass is 1.0. None of these numbers for the holes counts as a value, since in r²SCAN another valley at Γ, or a flat stretch of the band, lies within 0.05 eV of their edge, and the model leaves that out.", "With so narrow a calculated gap, ε∞ and a light band's mass can be far off, and the polarons' values with them."]}, "run_times": {"this_property": ["r²SCAN DFPT Γ-point phonons, permittivity and Born charges with their ground state (12 atoms, 96 k-points, further k-points of its own for the field's response): 8 s on one H100 GPU.", "r²SCAN single point with band energies, 2 runs (12 atoms, 96 k-points): 12 s (bands at 56 k-points) and 20 s (bands at 98 k-points) on 16 vCPUs (AMD EPYC).", "r²SCAN single point with band energies, 2 runs (12 atoms, 96 k-points): 20 s (bands at 5 k-points) and 21 s (bands at 7 k-points) on 4 vCPUs (AMD EPYC).", "Together these used 11 vCPU-minutes and 8 s of an H100."]}}